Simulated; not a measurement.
{"formula": "V2MnNi9", "space_group": "P4/mmm", "property": "electric field gradients and quadrupole couplings", "method": {"name": "r²SCAN", "program": "our DFT code", "known_error": "In our tests on 74 crystals, none a known magnet or with a U, 83 quadrupole couplings lay typically 10% from the measured ones, but small ones can be far off, and in four salts with nearly degenerate d orbitals Fe's Mössbauer splittings were mostly 1.6 to 3 times too large."}, "notes": ["The gradients are for atoms at rest. Vzz is the tensor's principal value of largest size. A coupling is the size of eQVzz/h, for the isotope's tabulated quadrupole moment Q (Stone, IAEA, INDC(NDS)-0833, 2021). A site's number counts its element's sites in the structure's order.", "The gradient at Ni1, Ni2, Ni3 and Ni4 is less sure than the known error says. In our repeats of gradients over 0.3 × 10²¹ V/m² that passed our other checks, our DFT code's and VASP's sizes differed by over a quarter at 17 of 48 sites of Ni and 12 of 44 of Ir, against 4% of all others.", "The gradients are those of the magnetic state, whose order, uneven filling of the orbitals or slight distortion can give a site a gradient or an asymmetry that the structure's symmetry forbids. Where it makes a site's atoms differ, the largest is given. An NQR line leaves out the hyperfine field of that order, which would split it.", "The remaining notes are on the crystal's structure and ground state.", "r²SCAN can give a metal moments that are too large, or that the real one lacks, and can choose the wrong order."], "caution": "Some of these results are doubtful; see the notes after them.", "values": {"sites": {"V": {"Vzz_1e21_V_per_m2": 0.66, "asymmetry": 0.0, "Vzz_axis": "along c", "isotope": "51V", "quadrupole_coupling_size_MHz": 0.83, "highest_NQR_line_MHz": 0.178}, "Mn": {"Vzz_1e21_V_per_m2": 0.56, "asymmetry": 0.0, "isotope": "55Mn", "quadrupole_coupling_size_MHz": 4.46, "highest_NQR_line_MHz": 1.34}, "Ni1": {"Vzz_1e21_V_per_m2": -0.83, "asymmetry": 0.0, "isotope": "61Ni", "quadrupole_coupling_size_MHz": 3.24, "highest_NQR_line_MHz": 1.62}, "Ni2": {"Vzz_1e21_V_per_m2": -2.99, "asymmetry": 0.07, "isotope": "61Ni", "quadrupole_coupling_size_MHz": 11.7, "highest_NQR_line_MHz": 5.87}, "Ni3": {"Vzz_1e21_V_per_m2": -3.3, "asymmetry": 0.0, "isotope": "61Ni", "quadrupole_coupling_size_MHz": 12.9, "highest_NQR_line_MHz": 6.47}, "Ni4": {"Vzz_1e21_V_per_m2": -2.74, "asymmetry": 0.45, "isotope": "61Ni", "quadrupole_coupling_size_MHz": 10.7, "highest_NQR_line_MHz": 5.54}}}, "structure": {"cell": {"a": 3.527, "c": 10.597}, "sites": [["V", "2g", 0, 0, 0.3293], ["Mn", "1a", 0, 0, 0], ["Ni", "1c", 0.5, 0.5, 0], ["Ni", "2e", 0, 0.5, 0.5], ["Ni", "2h", 0.5, 0.5, 0.3376], ["Ni", "4i", 0, 0.5, 0.1734]], "relaxed_in": "r²SCAN", "starting_structure": "a calculated one from the Alexandria database"}, "ground_state": {"method": "r²SCAN", "program": "our DFT code", "energy_above_hull_meV_per_atom": 21, "magnetic_order": "ferromagnetic", "kind_of_order_is_decided_in_this_method": false}, "notes_on_the_results": {"notes": ["At V, a coarser mesh of k-points changes the gradient by 6%.", "By Löwdin's projections, V's d orbitals hold 3.97 electrons, and dxy + dx²−y² − (dxz + dyz)/2 − dz² is +0.04, with z along the axis of Vzz. These counts move charge from anions to cations, so they compare only between sites with like neighbours, and to about 0.03 electron. A positive imbalance makes Vzz more positive, but uneven p orbitals, which aren't counted, often outweigh it.", "At Mn, Ni1, Ni2, Ni3 and Ni4, a coarser mesh of k-points may change the gradient by up to a quarter, or by 0.04 × 10²¹ V/m² where it is small.", "The remaining notes are on the crystal's structure and ground state.", "The magnetic order is undecided, since the lowest states are too close to rank with confidence."]}, "run_times": {"this_property": ["Our DFT code, r²SCAN single point with electric field gradients, 2 runs (12 atoms, spin-polarised): 42 s (726 k-points) and 58 s (1,352 k-points) on 16 vCPUs (AMD EPYC).", "Our DFT code, r²SCAN single point (12 atoms, 784 k-points, spin-polarised): 47 s on 16 vCPUs (AMD EPYC).", "Together these used 39 vCPU-minutes."]}}